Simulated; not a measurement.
{"formula": "Ti5O9", "space_group": "P-1", "property": "surface energy and work function", "of": {"face": "(0 0 1)", "termination": "O, with Ti2O at 0.96 Å and O at 1.37 Å beneath it as cut"}, "method": {"name": "r²SCAN on a slab", "program": "dft", "known_error": "In our r²SCAN tests on four faces of Fe and Ni, work functions were 0.25 to 1.0 eV too low, and Fe's mean surface energy matched measurement; other magnets' are untested."}, "notes": ["The slab was started in the crystal's magnetic order, and no other was tried at the face.", "The surface stress is rough: in our test on one face of a metal, it went from 0.8 to 1.9 N/m with the mesh and the thickness.", "The moments are sizes, for each element's outermost atoms, however deep those lie. Each is within a sphere whose radius is about 0.4 of its atom's shortest bond, so a change in that bond at the face changes the value by that alone.", "The cut isn't flat, but goes round some atoms.", "The cut breaks 26.6 Ti–O (1.96 to 2.21 Å) bonds per nm², for the two new faces together.", "The slab's atoms weren't shaken in DFT, so any distortion that orders the orbitals at the face may have been missed. In our tests with a U on six faces whose ions have a choice of orbitals, shaking lowered two surface energies, by 12 and 23%.", "The slab is bare and stoichiometric. A learned potential (PET-OMat) chose its cut and starting positions, from which r²SCAN relaxed it. A reconstruction may have been missed, and no other thickness was tried.", "The remaining notes are on the crystal's structure and ground state.", "A measured crystal that otherwise matches it is reported with a distortion to a lower symmetry, which the calculated one lacks.", "Without a U, r²SCAN can turn an insulating oxide or halide with moments into a metal.", "r²SCAN can give a metal moments that are too large, or that the real one lacks, and can choose the wrong order."], "caution": "Some of these results are doubtful; see the notes after them.", "values": {"surface_energy_J_per_m2": 1.33, "work_function_eV": 3.62, "tensile_surface_stress_averaged_over_directions_N_per_m": 1.7, "outer_atoms_move_out_from_slab_middle_A": {"O": -0.2}, "moment_within_spheres_of_topmost_atoms_μB": {"Ti": 0.14}, "their_moment_within_spheres_in_the_crystal_μB": {"Ti": 0.24}}, "structure": {"cell": {"a": 5.576, "b": 7.116, "c": 8.474, "alpha": 69.7, "beta": 75.43, "gamma": 71.39}, "sites": [["Ti", "1a", 0, 0, 0], ["Ti", "1c", 0, 0.5, 0], ["Ti", "2i", 0.2705, 0.1742, 0.5763], ["Ti", "2i", 0.2836, 0.6705, 0.5828], ["Ti", "2i", 0.3463, 0.1549, 0.204], ["Ti", "2i", 0.3505, 0.6545, 0.2068], ["O", "2i", 0.0169, 0.6922, 0.7607], ["O", "2i", 0.0719, 0.6965, 0.4193], ["O", "2i", 0.0826, 0.6974, 0.0804], ["O", "2i", 0.2593, 0.9621, 0.1365], ["O", "2i", 0.2837, 0.9887, 0.7957], ["O", "2i", 0.3121, 0.9696, 0.4581], ["O", "2i", 0.3753, 0.3513, 0.9798], ["O", "2i", 0.4075, 0.3453, 0.3253], ["O", "2i", 0.4149, 0.3649, 0.6323]], "relaxed_in": "r²SCAN", "starting_structure": "a measured one from the Crystallography Open Database", "slab": {"atoms": 56, "thickness_A": 15.7, "surface_cell": {"a": 5.58, "b": 7.12, "gamma": 71.4}}}, "ground_state": {"method": "r²SCAN", "program": "dft", "energy_above_hull_meV_per_atom": 0, "magnetic_order": "ferromagnetic", "kind_of_order_is_decided_in_this_method": false}, "notes_on_the_results": {"notes": ["In r²SCAN+U (U = 1.4 eV on Ti) the crystal has a gap of 0.41 eV. Here it's relaxed and cut without the U, which our slabs keep only for closed shells, or for magnets with a clear gap. The slab's d or f electrons may still have settled in other orbitals than the crystal's, which isn't checked directly.", "The remaining notes are on the crystal's structure and ground state.", "The crystal's relaxation began in space group P1 with 28 atoms in the primitive cell, and ended within 0.03 Å of the higher symmetry of space group P-1.", "The magnetic order is undecided, since the lowest states are too close to rank with confidence.", "The ground state's Fermi level lies about 0.7 eV above a gap of about 2.6 eV, with 4 electrons between them for every 28 atoms."]}, "run_times": {"this_property": ["The learned potential PET-OMat, first guess at the structure, which DFT may not use (28 atoms): 9 s on 4 vCPUs (AMD EPYC).", "The learned potential PET-OMat, screening and relaxations of candidate slabs, 6 runs: from 12 s (at most 96 atoms) to 6.1 min (at most 171 atoms, 5 faces) on 16 vCPUs (AMD EPYC), summing to 15 min.", "r²SCAN relaxation in a fixed cell, 3 runs (spin-polarised, cell with vacuum): from 38 min (56 atoms, 42 k-points, 8 steps) to 5.7 h (112 atoms, 20 k-points, 10 steps) on 16 vCPUs (AMD EPYC), summing to 7.0 h.", "r²SCAN single point (112 atoms, 42 k-points, spin-polarised, cell with vacuum): 38 min on 32 vCPUs (AMD EPYC).", "r²SCAN single point, 5 runs (spin-polarised): from 7.9 min (28 atoms, 770 k-points) to 18 min (56 atoms, 70 k-points, cell with vacuum) on 16 vCPUs (AMD EPYC), summing to 60 min.", "Together these used 153 vCPU-hours.", "These runs were for 3 cuts of its faces together."]}}